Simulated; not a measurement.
{"formula": "BaZnO2", "space_group": "P3_121", "property": "shifts of the vibrations at Γ with pressure", "method": {"name": "harmonic modes at Γ, from force constants by perturbation theory in r²SCAN, in cells with 2% less and more volume, with the shape and atoms relaxed", "program": "The DFT code, with our own scripts for the modes and their slopes", "known_error": "In our tests on 14 insulators without moments, half of 62 measured slopes, all under 10 cm⁻¹ per GPa, were met within 0.4, and nine in ten within 1.1."}, "notes": ["A Grüneisen parameter is −d ln ν/d ln V, and a slope is that times the frequency over the bulk modulus, both at zero pressure and 0 K.", "In our tests, two codes' Grüneisen parameters differed by up to 0.15 for lines above 170 cm⁻¹, and mostly by up to 0.4 for those from 90 to 150, and none under 90 was compared. For a line near 90 cm⁻¹ that pressure softens fast, they were −5.9 and −4.4.", "Polar modes are taken at their transverse frequencies.", "The remaining notes are on the crystal's structure and ground state.", "The gap in r²SCAN is typically 20 to 30% too narrow, by our tests."], "values": {"highest_mode_slope_cm-1_per_GPa": 8.8, "highest_mode_gruneisen_parameter": 1.3, "least_gruneisen_parameter_of_modes_from_50_cm-1": -0.1, "modes": [{"frequency_cm-1": 76, "symmetry": "E", "allowed_in": "Raman and infrared", "gruneisen_parameter": 1.6, "slope_cm-1_per_GPa": 1.3, "kinetic_energy_and_motion": "Ba 76%"}, {"frequency_cm-1": 97, "symmetry": "A1", "allowed_in": "Raman", "gruneisen_parameter": 1.4, "slope_cm-1_per_GPa": 1.5, "kinetic_energy_and_motion": "Ba 99%"}, {"frequency_cm-1": 136, "symmetry": "A1", "allowed_in": "Raman", "gruneisen_parameter": -0.1, "slope_cm-1_per_GPa": -0.1, "kinetic_energy_and_motion": "Zn 93%"}, {"frequency_cm-1": 225, "symmetry": "A1", "allowed_in": "Raman", "gruneisen_parameter": 1.58, "slope_cm-1_per_GPa": 3.8, "kinetic_energy_and_motion": "O 97%"}, {"frequency_cm-1": 270, "symmetry": "E", "allowed_in": "Raman and infrared", "gruneisen_parameter": 1.55, "slope_cm-1_per_GPa": 4.5, "kinetic_energy_and_motion": "O 59%, Zn 41%"}, {"frequency_cm-1": 278, "symmetry": "A1", "allowed_in": "Raman", "gruneisen_parameter": 1.42, "slope_cm-1_per_GPa": 4.3, "kinetic_energy_and_motion": "O 100%"}, {"frequency_cm-1": 323, "symmetry": "E", "allowed_in": "Raman and infrared", "gruneisen_parameter": 0.93, "slope_cm-1_per_GPa": 3.2, "kinetic_energy_and_motion": "O 94%"}, {"frequency_cm-1": 505, "symmetry": "A1", "allowed_in": "Raman", "gruneisen_parameter": 1.91, "slope_cm-1_per_GPa": 10.4, "kinetic_energy_and_motion": "O 96%; stretches Zn–O"}, {"frequency_cm-1": 511, "symmetry": "E", "allowed_in": "Raman and infrared", "gruneisen_parameter": 1.84, "slope_cm-1_per_GPa": 10.1, "kinetic_energy_and_motion": "O 90%; stretches Zn–O"}, {"frequency_cm-1": 628, "symmetry": "E", "allowed_in": "Raman and infrared", "gruneisen_parameter": 1.3, "slope_cm-1_per_GPa": 8.8, "kinetic_energy_and_motion": "O 97%; stretches Zn–O"}], "other_modes_as_cm-1_and_gruneisen_parameter": [[98, 1.1], [109, 2.1], [138, 1.5], [138, 1.8], [166, 2.2], [190, 1.38], [211, 1.65], [217, 1.55], [227, 0.84], [259, 0.99], [262, 1.11], [547, 1.76]], "bulk_modulus_GPa": 93, "percent_change_of_axes_for_1_percent_of_volume": {"a": 0.32, "c": 0.37}}, "structure": {"cell": {"a": 5.881, "c": 6.729}, "sites": [["Ba", "3a", 0.346, 0, "1/3"], ["Zn", "3b", 0.4162, 0, "5/6"], ["O", "6c", 0.1272, 0.7036, 0.9593]], "relaxed_in": "r²SCAN", "starting_structure": "a measured one from the Crystallography Open Database"}, "ground_state": {"method": "r²SCAN", "program": "dft", "energy_above_hull_meV_per_atom": 0, "magnetic_order": "none"}, "notes_on_the_results": {"notes": ["A separate calculation of its harmonic spectrum, by frozen waves, found no imaginary mode at its own wavevectors."]}, "run_times": {"this_property": ["r²SCAN relaxation in a fixed cell, 5 runs (12 atoms, 243 k-points): from 5 s (1 step) to 31 s (5 steps) on 16 vCPUs (AMD EPYC), summing to 82 s.", "r²SCAN DFPT Γ-point phonons with their ground state, 3 runs (12 atoms, 100 k-points): 2.7 to 4.6 min each on 16 vCPUs (AMD EPYC), summing to 10 min.", "Together these used 3.1 vCPU-hours."]}}